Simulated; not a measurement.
{"formula": "Pt2NiGe", "space_group": "I4/mcm", "property": "band gap", "method": {"name": "HSE06, without phonons or spin–orbit coupling", "program": "dft", "known_error": "In our tests HSE06 closed several narrow gaps, of up to 0.3 eV, and an optical one of 0.75 eV. A zero can also be false where the real crystal has a lower symmetry."}, "caution": "The crystal's structure or ground state is in some doubt; see the notes after the results.", "values": {"band_gap_eV": 0.0, "sizes_of_the_largest_moments_within_atomic_spheres_μB": {"Ni": 0.9}}, "structure": {"cell": {"a": 5.477, "c": 7.443}, "sites": [["Pt", "8h", 0.2238, 0.7238, 0], ["Ni", "4a", 0, 0, 0.25], ["Ge", "4b", 0, 0.5, 0.25]], "relaxed_in": "r²SCAN", "starting_structure": "a calculated one from the Open Quantum Materials Database"}, "ground_state": {"method": "r²SCAN", "program": "dft", "energy_above_hull_meV_per_atom": 54, "band_gap_eV": 0.0, "band_gap_with_spin_orbit_eV": 0.0, "magnetic_order": "antiferromagnetic"}, "notes_on_the_results": {"notes": ["The remaining notes are on the crystal's structure and ground state.", "Another structure of this formula, one from the Materials Project in space group Fmmm, lies 38 meV per atom below the crystal.", "Only some starts reach its moments, and DFT often gives such a metal moments that the real one lacks, so this one's may not be real."]}, "run_times": {"this_property": ["HSE06 single point with band energies (8 atoms, 5×5×5 k-mesh, bands at 9 k-points, spin-polarised): 5.5 min on 16 vCPUs (AMD EPYC).", "HSE06 single point (8 atoms, 5×5×5 k-mesh, spin-polarised): 72 s on 16 vCPUs (AMD EPYC).", "Together these used 1.8 vCPU-hours."]}}